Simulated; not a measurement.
{"formula": "Cu2HgSiSe3S", "space_group": "Cm", "property": "point defect", "of": {"defect": "Cu vacancy"}, "method": {"name": "HSE06 supercell at one k-point, with the atoms held where r²SCAN left them after a search in PBEsol, and corrected for its size", "program": "VASP 6.6.1, with our DFT code for the band gap and the permittivities, and pydefect 0.10.1 for the correction", "known_error": "This sort of defect wasn't checked systematically, but donors' levels deeper than 0.1 eV were 0.3 eV from measured ones on average, and anion vacancies' 0.5 eV."}, "notes": ["A shallow level's depth isn't the hybrid's own, since the model takes its mass and permittivity from the study in r²SCAN.", "The remaining notes are on the crystal's structure and ground state.", "r²SCAN puts Cu's and Ag's filled d levels too high, so such a compound's gap is typically 0.6 to 1.1 eV too narrow, and can close."], "caution": "Some of these results are doubtful; see the notes after them.", "values": {"host_band_gap_eV": 1.08, "stable_charges": [0, -1], "transition_levels": [{"charges": "0/-1", "above_valence_band_eV": 0.05, "below_conduction_band_eV": 1.03, "kind": "shallow acceptor"}]}, "structure": {"cell": {"a": 8.026, "b": 8.051, "c": 6.669, "beta": 126.51}, "sites": [["Cu", "4b", 0, 0.2351, 0], ["Hg", "2a", 0.501, 0, 0.4883], ["Si", "2a", 1.0006, 0, 0.4774], ["Se", "2a", 0.6435, 0, 0.2122], ["Se", "4b", 0.1289, 0.2204, 0.7511], ["S", "2a", 0.0912, 0, 0.2314]], "relaxed_in": "r²SCAN", "starting_structure": "a calculated one from the Open Quantum Materials Database"}, "ground_state": {"method": "r²SCAN", "program": "our DFT code", "energy_above_hull_meV_per_atom": 11, "magnetic_order": "none"}, "notes_on_the_results": {"notes": ["Charges from +1 to −1 were calculated, in a supercell of 48 atoms whose images lie 10.5 Å apart. There, at one mean-value k-point, away from Γ, VASP relaxed six defect structures with PBEsol, and then, with r²SCAN, the best at each charge that the defect held. A relaxation stops, often at its first step in the second functional, once it is predicted to gain under 4 meV more in the first or 8 meV in the second, and that gain is counted. One that runs out of steps may have up to 50 meV left. The size correction (after Kumagai and Oba) uses a static permittivity of 11.7 to 16.2 by axis, from our DFT code's perturbation theory with r²SCAN. That functional gives this crystal a direct gap of only 0.37 eV, so the permittivity is a rough one, from a coarse k-mesh that avoids the points of high symmetry.", "VASP then ran HSE06 on two of the defect's structures and on the perfect cell, with the atoms held. Those are the states that were stable in r²SCAN or might become so, and the hybrid hasn't tested any other charge. The valence-band top is the perfect cell's highest level, moved by r²SCAN's step from its k-point to the true top, and the gap of 1.1 eV is HSE06's by our DFT code. These values leave out spin–orbit coupling, which narrows the ground state's gap by 0.02 eV.", "As the Fermi level rises through the gap, the defect's charge goes from 0 to −1. (0/−1) is shallow: no deeper state of its hole was found, and a hydrogen-like model with a calculated band mass of 0.7 free-electron masses binds it by roughly 0.047 eV. No positive state was found to be stable in the gap.", "Counting from the valence-band top, the study from r²SCAN's energies, in the same gap, has (0/−1) shallow, about 0.047 eV from the valence-band top by a hydrogen-like model.", "At a charge of −1, its nearest S (at first 2.27 Å away) moves by under 0.05 Å on average, and its 3 nearest Se (at first 2.43 Å away) move about 0.1 Å inwards.", "In HSE06 some of the charge is in a band at a charge of 0, so that state is left out.", "These further numbers aren't settled. A state at a charge of 0 isn't counted, since some of the charge is in a band. If it is counted, then by HSE06's own states, at 0 and −1, (0/−1) lies 0.02 eV above the valence-band top. The energy of so spread a hole depends on the cell. At its one k-point, the perfect crystal's highest filled level lies 0.20 eV below the valence-band top, and the hole gains up to 0.13 eV by exchange with itself."]}, "run_times": {"this_property": ["Our DFT code, r²SCAN single point (8 atoms, 60 k-points): 10 s on 4 vCPUs (AMD EPYC).", "Our DFT code, HSE06 single point with band energies (8 atoms, 100 k-points, bands at 3 k-points): 93 s on 16 vCPUs (AMD EPYC).", "Our DFT code, r²SCAN single point with band energies (8 atoms, 5×5×5 k-mesh, bands at 4 k-points): 16 s on 4 vCPUs (AMD EPYC).", "Our DFT code, r²SCAN DFPT permittivity and Born charges with their ground state (8 atoms, 60 k-points): 2.7 min on 16 vCPUs (AMD EPYC).", "Our DFT code, r²SCAN DFPT Γ-point phonons with their ground state (8 atoms, 60 k-points): 16 min on 16 vCPUs (AMD EPYC).", "pydefect, finite-size charge corrections, 6 runs: 2 to 4 s each on 4 vCPUs, summing to 20 s.", "Its runs, timed or not, include those on the perfect crystal, and the semilocal search for the defect's structures."]}}